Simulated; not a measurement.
{"formula": "Sc6Si2SeS3", "space_group": "C2/m", "property": "optical response and colour of a metal", "method": {"name": "r²SCAN", "program": "dft", "known_error": "In our tests on 21 metals, its reflectance near 633 nm missed the measured one by 4 percentage points in the median, but by 19 to 28 in copper, TiN and AuAl₂, and in an earlier test by 38 in VN."}, "notes": ["The spectrum is that of independent particles, without local fields or spin–orbit coupling. The free electrons' damping isn't calculated, but taken as 0.1 eV. The transitions between bands are smeared by 0.1 eV, and their lifetimes, which would smooth peaks and dips, are left out.", "A reflectance is a flat surface's at normal incidence, and the colour is that of its mirror reflection in daylight. They and ε are means over polarisations. The film is free-standing and has that mean ε, and the sunlight is AM1.5G. The sphere is far smaller than the wavelength, and a value for a range is a mean over photon energy.", "The lowest plasmon is taken as the first energy at which ε₁ rises through zero with an ε₂ under 2, or under 5 if that zero is sharp. The strongest peak of energy loss can lie far higher. Over 8 eV ε₁ often grazes zero, so the plasmon can be many eV wide, and another zero could have counted. Its energy hasn't been tested against measurement."], "values": {"unscreened_plasma_energy_of_free_electrons_eV": 3.85, "least_unscreened_plasma_energy_over_polarisations_eV": 3.41, "polarisation_of_plasmon_and_onset": "in the direction in which the crystal conducts best", "lowest_plasmon_eV": 18.05, "interband_onset_eV": null, "reflectance_percent": {"450 nm": 35, "550 nm": 40, "633 nm": 41, "650 nm": 41}, "permittivity_at_633_nm": {"ε1": 3.1, "ε2": 12}, "interband_ε2": {"0.5 eV": 13, "0.75 eV": 13, "1 eV": 9.8, "1.25 eV": 11, "1.5 eV": 11, "2 eV": 12, "3 eV": 8.2, "5 eV": 6.5}, "colour_CIELAB": {"L*": 69, "a*": -1, "b*": 5, "C*": 5}, "sunlight_absorbed_by_an_opaque_piece_percent": 56, "daylight_through_a_10_nm_film_percent": 39, "width_of_hyperbolic_range_eV": 0.0, "absorption_of_a_small_sphere_in_water_um2_per_um3": {"400 to 700 nm": 20, "700 to 1350 nm": 9.6}, "mean_interband_ε2_from_800_to_2500_nm": 12}, "structure": {"cell": {"a": 16.511, "b": 3.763, "c": 7.61, "beta": 103.46}, "sites": [["Sc", "4i", 0.1662, 0, 0.585], ["Sc", "4i", 0.1704, 0, 0.0939], ["Sc", "4i", 0.4948, 0, 0.7364], ["Si", "4i", 0.3322, 0, 0.6635], ["Se", "2a", 0, 0, 0], ["S", "2c", 0, 0, 0.5], ["S", "4i", 0.3363, 0, 0.1627]], "relaxed_in": "r²SCAN", "starting_structure": "a calculated one from the Alexandria database"}, "ground_state": {"method": "r²SCAN", "program": "dft", "energy_above_hull_meV_per_atom": 32, "magnetic_order": "none"}, "notes_on_the_results": {"notes": ["The free electrons' plasma energy is 3.85 eV (4.1 along b, 4.0 at 4° from a and 3.4 nearly perpendicular to the ab plane). The plasmon is given for light polarised in the direction in which the crystal conducts best. That polarisation's ε₁ first rises through zero at 1.22 eV, but with an ε₂ of 12 that is too damped to count as a plasmon. The lowest zero that is sharp, or has little loss, is the plasmon at 18.05 eV.", "Up to 8 eV, the mean ε₂ of the transitions between bands has local peaks of 18 at 0.6 eV and 12 at 1.8 eV. For light polarised in the direction in which the crystal conducts best, the ε₂ of the transitions between bands is already over 1 at 0.3 eV, the lowest energy that is looked at, so no onset is given. A clear window, in which it stays under 1 just above the plasmon, is looked for only where the plasmon lies under 5 eV.", "At 633 nm, depending on the polarisation, the reflectance runs from 40 to 43%, a contrast of 3 points.", "The absorption of a small sphere of it in water has no strong, clear peak between 0.5 and 5 eV, but rises to 44 μm² per μm³ by 5 eV. The sphere's plasmon needs ε₁ near −3.5 and a small ε₂.", "From 6.43 eV to 8 eV, the highest that is looked at, ε₁ is negative for one polarisation and positive for another, and that is the widest of several such stretches. But to count as hyperbolic it has to be larger in size than ε₂ in both, and no such range is 0.05 eV wide. Within that stretch it comes nearest at 7.99 eV, where ε is −0.56 + 5.1i at 44° from a and 0.41 + 5.2i at 30° from c."]}, "run_times": {"this_property": ["r²SCAN single point with independent-particle optics (12 atoms, 288 k-points, 144-point k-mesh for the optics, 152 bands, k·p interpolation between the k-points): 44 s on 16 vCPUs (AMD EPYC)."]}}